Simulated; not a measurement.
{"property": "binding energies and charge levels of a defect pair", "host": "zinc-blende GaAs", "formula": "GaAs", "space_group": "F-43m", "defect": "As on a site of Ga next to As on a site of Ga", "symbol": "As_Ga–As_Ga", "method": "The defects' values and the gaps are calculated by DFT, and not measured. The main ones are the hybrid HSE06's, with r²SCAN's beside them where those were obtained. The program is the DFT code, a plane-wave PAW code, at 420 eV, with one mean-value k-point in each supercell. In every functional the cell is held at r²SCAN's lattice, and the host's sites and the distances between them are r²SCAN's. At each charge r²SCAN relaxed many starts in the small cell (sites, bonds made or broken, spins and random moves), and the best of those in the main cell. HSE06 then relaxed the best few at the charges that might be stable, with further starts where a carrier might settle on one atom. In the main cell the lowest states' energies add r²SCAN's change from that k-point to a 2×2×2 mesh. Charged cells have Kumagai and Oba's correction (Phys. Rev. B 89, 195205), by our own code, with the static permittivity. Band edges are the perfect crystal's in the same functional, a hybrid's from a coarse mesh plus r²SCAN's change to a fine one, and they aren't shifted to the measured gap. As a check of the size, r²SCAN's lowest structures were relaxed again in the large cell. There is no spin–orbit coupling, dispersion term or vibrational energy. Each run's spin is collinear and fixed. Open shells with no net spin were tried only on dangling bonds in a covalent crystal, or where some moments had turned over by themselves. Holes on separate anions were mostly tried only with parallel spins, so their net spin is undecided.", "known_error": "Against 60 measured levels of pairs, most of them in Si and none a deep one in an oxide, this method's HSE06 missed by 0.09 eV on average and by at most 0.42, so close levels or spins may be in the wrong order, and 14 of the 60 came out metastable or at or beyond a band's edge. Against 18 measured binding energies HSE06 missed by 0.21 eV on average and by at most 0.74, nearly always binding too strongly. Other functionals' values weren't checked against measurements. Levels in wide-gap oxides and nitrides are probably less sure, since they move with the share of exact exchange. The large cell moved about 95% of r²SCAN's levels and bindings by 0.09 eV or less, though it tends to move a layered host's further. Searching 61 defects again, with three times the random moves, found a lower state in HSE06 for 5 of them, by 0.2 to 0.5 eV, and at 7 of 183 stable charges.", "definitions": "The two parts are nearest neighbours of their kinds of site, and an interstitial lies beside its partner or on an atom beside it. A binding energy is the separate parts' energy less the pair's, so it's positive where they attract. At a fixed charge the parts share it in the cheapest way that their counted states allow, which may leave a hole (h⁺) or an electron (e⁻) to the crystal. At a given Fermi level each has its own stable charge, and electrons come and go at that level. A neutral defect is the lowest of its neutral state and its charged ones with their carriers given to the crystal, at the band's edge or self-trapped. Each charge has the lowest sites, shape and spin that were found for it, so a level may join states on unlike sites. Levels are thermodynamic. Stable charges, structures and unlabelled values are HSE06's. A level at or just beyond an edge is of a localised state, and may lie inside the real gap, above all where HSE06's is too narrow. Another functional's values are for the same charges, from its own valence band, and may lie outside its own gap. They're left out where no such state was obtained in it, or its lowest isn't counted. A state isn't counted if a carrier has over 30% of its weight spread on the far half of the atoms, so shallow, hydrogen-like levels are missing, and such a donor or acceptor shows as charged across the gap. Nor is one in which the host breaks down at an extreme charge, by joining its anions with more holes than the parts bring or by further atoms leaving their sites, though most that have a milder charge's shape do count, as do most pairs with v_O at +2. Such states weren't searched in full. A state's energy is its cell's less the perfect cell's, with its electrons exchanged at the valence band's top and no reservoir for its atoms. Its nearest atoms are in Å from its middle. An atom's moment is the spin in its share of the cell, which can be a neighbour's dangling bond's. A small v is a vacancy.", "notes_with_values_in_HSE06_unless_they_name_another_method": ["Some of these results are doubtful; see the notes after them."], "band_gap_eV": {"HSE06": 1.35, "r2SCAN": 0.96}, "binding_energies": {"at_fixed_charge": [{"reaction": "As_Ga(+1) + As_Ga(+2) → As_Ga–As_Ga(+3)", "binding_eV": {"HSE06": -0.39, "r2SCAN": -0.39, "r2SCAN_in_the_large_cell": -0.38}}, {"reaction": "As_Ga(+1) + As_Ga(+1) → As_Ga–As_Ga(+2)", "binding_eV": {"HSE06": 0.06, "r2SCAN": -0.04, "r2SCAN_in_the_large_cell": -0.03}}, {"reaction": "As_Ga(0) + As_Ga(0) → As_Ga–As_Ga(0)", "binding_eV": {"HSE06": 0.36, "r2SCAN": 0.17, "r2SCAN_in_the_large_cell": 0.17}}], "by_fermi_level_in_HSE06": [{"fermi_level": "the valence band's top", "reaction": "As_Ga(+2) + As_Ga(+2) + e⁻ → As_Ga–As_Ga(+3)", "binding_eV": {"HSE06": -0.88}}, {"fermi_level": "mid-gap", "reaction": "As_Ga(+1) + As_Ga(+1) → As_Ga–As_Ga(+2)", "binding_eV": {"HSE06": 0.06}}, {"fermi_level": "the conduction band's bottom", "reaction": "As_Ga(0) + As_Ga(0) → As_Ga–As_Ga(0)", "binding_eV": {"HSE06": 0.36}}], "between_neutral_defects_in_HSE06": {"binding_eV": {"HSE06": 0.36}, "with_their_carriers_in_the_crystal": []}}, "stable_charges_in_HSE06": [3, 2, 0], "charge_transition_levels": [{"transition": "(+3/+2)", "above_valence_band_eV": {"HSE06": 0.04, "r2SCAN": -0.14, "r2SCAN_in_the_large_cell": -0.14}, "below_conduction_band_in_HSE06_eV": 1.31}, {"transition": "(+2/0)", "above_valence_band_eV": {"HSE06": 0.71, "r2SCAN": 0.5, "r2SCAN_in_the_large_cell": 0.51}, "below_conduction_band_in_HSE06_eV": 0.64}], "levels_of_metastable_charges_between": [{"transition": "(+2/+1)", "above_valence_band_eV": {"HSE06": 0.73, "r2SCAN": 0.48}, "below_conduction_band_in_HSE06_eV": 0.62}, {"transition": "(+1/0)", "above_valence_band_eV": {"HSE06": 0.68, "r2SCAN": 0.51}, "below_conduction_band_in_HSE06_eV": 0.67}], "levels_at_or_just_beyond_an_edge_in_HSE06": [{"transition": "(0/-2)", "above_valence_band_eV": {"HSE06": 1.4, "r2SCAN": 1.19, "r2SCAN_in_the_large_cell": 1.18}, "below_conduction_band_in_HSE06_eV": -0.05}], "parts_alone": {"As_Ga": {"stable_charges_in_HSE06": [2, 1, 0], "charge_transition_levels": [{"transition": "(+2/+1)", "above_valence_band_eV": {"HSE06": 0.49, "r2SCAN": 0.2, "r2SCAN_in_the_large_cell": 0.22}, "below_conduction_band_in_HSE06_eV": 0.86}, {"transition": "(+1/0)", "above_valence_band_eV": {"HSE06": 0.85, "r2SCAN": 0.6, "r2SCAN_in_the_large_cell": 0.61}, "below_conduction_band_in_HSE06_eV": 0.49}]}}, "states": [{"method": "HSE06, with r²SCAN's change to the finer mesh in its energy", "charge": 4, "stable_for_fermi_levels_eV": null, "net_spin_μB": 0, "structure": "One As lies on a 4-fold site of Ga, with 4 As at 2.46 to 2.51 Å. One As lies on a 4-fold site of Ga, with 4 As at 2.46 to 2.51 Å. Those two atoms are 4.03 Å apart.", "energy_eV": {"HSE06": -2143.992}, "of_which_Kumagai_Oba_correction_eV": 1.464}, {"method": "HSE06, with r²SCAN's change to the finer mesh in its energy", "charge": 3, "stable_for_fermi_levels_eV": [0.0, 0.04], "net_spin_μB": 1, "structure": "One As lies on a 4-fold site of Ga, with 4 As at 2.47 to 2.52 Å. One As lies on a 4-fold site of Ga, with 4 As at 2.47 to 2.52 Å. Those two atoms are 4.26 Å apart. Its largest moments, in μB, are 0.22 on As, 0.12 on As, 0.12 on As, 0.10 on As and 0.10 on As.", "energy_eV": {"HSE06": -2144.158}, "of_which_Kumagai_Oba_correction_eV": 0.848, "nearest_atoms": ["As -1.51 0.00 1.51", "As 1.51 0.00 -1.51", "As -0.03 1.44 2.87", "As 2.87 1.44 -0.03", "As 0.03 1.44 -2.87", "As -2.87 1.44 0.03", "As 2.95 -1.41 -2.95", "As -2.95 -1.41 2.95", "As 0.00 -1.35 0.00"]}, {"method": "HSE06, with r²SCAN's change to the finer mesh in its energy", "charge": 2, "stable_for_fermi_levels_eV": [0.04, 0.71], "net_spin_μB": 0, "structure": "One As lies on a 4-fold site of Ga, with 4 As at 2.44 to 2.51 Å. One As lies on a 4-fold site of Ga, with 4 As at 2.44 to 2.51 Å. Those two atoms are 4.55 Å apart.", "energy_eV": {"HSE06": -2144.121}, "of_which_Kumagai_Oba_correction_eV": 0.392, "nearest_atoms": ["As -1.61 0.00 1.61", "As 1.61 0.00 -1.61", "As 3.05 -1.33 -3.06", "As -3.06 -1.33 3.05", "As -0.09 1.50 2.87", "As 2.87 1.50 -0.09", "As 0.08 1.50 -2.87", "As -2.87 1.50 0.08", "As -0.01 -1.06 -0.01"], "next_state_found": {"method": "HSE06, with r²SCAN's change to the finer mesh in its energy", "higher_by_eV": {"HSE06": 0.14}, "net_spin_μB": 0, "structure": "One As lies between the sites, with 2 As at 2.39 to 2.51 Å and 2 Ga at 2.61 Å. One As lies between the sites, with 4 As at 2.39 to 2.97 Å. One As lies on a 4-fold site of Ga, with 4 As at 2.48 to 2.97 Å. A 4-fold site of As is empty, 1.32 Å from the As, 2.35 Å from the As and 2.33 Å from the As. A 4-fold site of Ga is empty, 1.78 Å from the As, 1.27 Å from the As and 3.91 Å from the As. The two empty sites are 2.45 Å apart."}}, {"method": "HSE06, with r²SCAN's change to the finer mesh in its energy", "charge": 1, "stable_for_fermi_levels_eV": null, "net_spin_μB": 1, "structure": "One As lies between the sites, with 2 As at 2.40 to 2.75 Å and 2 Ga at 2.51 Å. One As lies on a 4-fold site of Ga, with 4 As at 2.49 to 2.90 Å. One As lies between the sites, with 4 As at 2.40 to 2.90 Å. A 4-fold site of Ga is empty, 1.92 Å from the As, 3.92 Å from the As and 1.29 Å from the As. A 4-fold site of As is empty, 1.20 Å from the As, 2.36 Å from the As and 2.25 Å from the As. The two empty sites are 2.45 Å apart. Its largest moments, in μB, are 0.27 on As and 0.21 on As.", "energy_eV": {"HSE06": -2143.39}, "of_which_Kumagai_Oba_correction_eV": 0.106}, {"method": "HSE06, with r²SCAN's change to the finer mesh in its energy", "charge": 0, "stable_for_fermi_levels_eV": [0.71, 1.35], "net_spin_μB": 0, "structure": "One As lies between the sites, with 2 As at 2.41 to 2.94 Å and 2 Ga at 2.45 Å. One As lies on a 4-fold site of Ga, with 4 As at 2.49 to 2.83 Å. One As lies between the sites, with 4 As at 2.41 to 2.83 Å. A 4-fold site of Ga is empty, 2.07 Å from the As, 3.92 Å from the As and 1.27 Å from the As. A 4-fold site of As is empty, 1.16 Å from the As, 2.36 Å from the As and 2.15 Å from the As. The two empty sites are 2.45 Å apart.", "energy_eV": {"HSE06": -2142.71}, "of_which_Kumagai_Oba_correction_eV": 0, "nearest_atoms": ["As 0.47 1.30 0.47", "As -1.64 -0.52 -1.64", "As 0.32 -1.10 0.32", "As 2.51 0.72 2.51", "Ga -1.66 2.29 1.15", "Ga 1.15 2.29 -1.66", "As 2.52 -2.00 -0.32", "As -0.32 -2.00 2.52", "As -3.16 -2.01 -0.35", "As -0.35 -2.01 -3.16", "As -3.16 0.79 -3.16", "Ga -1.75 -3.44 1.13", "Ga 1.13 -3.44 -1.75", "As 2.61 3.73 -0.27", "As -0.27 3.73 2.61"], "next_state_found": {"method": "HSE06, with r²SCAN's change to the finer mesh in its energy", "higher_by_eV": {"HSE06": 0.33}, "net_spin_μB": 0, "structure": "One As lies 0.56 Å from a 4-fold site of Ga, with 4 As at 2.46 to 2.60 Å. One As lies on a 4-fold site of Ga, with 4 As at 2.50 to 2.72 Å. Those two atoms are 4.64 Å apart."}}, {"method": "HSE06", "charge": -1, "stable_for_fermi_levels_eV": null, "net_spin_μB": 1, "structure": "One As lies between the sites, with 4 As at 2.41 to 2.65 Å. One As lies between the sites, with 2 As at 2.41 to 2.98 Å and 2 Ga at 2.42 to 2.44 Å. One As lies 0.36 Å from a 4-fold site of Ga, with 4 As at 2.48 to 2.73 Å. A 4-fold site of As is empty, 2.15 Å from the As, 1.13 Å from the As and 2.22 Å from the As. A 4-fold site of Ga is empty, 1.16 Å from the As, 2.16 Å from the As and 3.66 Å from the As. The two empty sites are 2.45 Å apart. Its largest moments, in μB, are 0.20 on As and 0.12 on As.", "energy_eV": {"HSE06": -2141.114}, "of_which_Kumagai_Oba_correction_eV": 0.057}, {"method": "HSE06, with r²SCAN's change to the finer mesh in its energy", "charge": -2, "stable_for_fermi_levels_eV": null, "net_spin_μB": 0, "structure": "One As lies between the sites, with 3 As at 2.34 to 2.43 Å. One As lies between the sites, with 3 As at 2.34 to 2.47 Å and 1 Ga at 2.96 Å. A 4-fold site of Ga is empty, 4.49 Å from the As and 3.76 Å from the As. A 4-fold site of Ga is empty, 1.30 Å from the As and 1.38 Å from the As. The two empty sites are 4.01 Å apart. Those two atoms are 2.34 Å apart.", "energy_eV": {"HSE06": -2139.904}, "of_which_Kumagai_Oba_correction_eV": 0.28}, {"method": "HSE06, with r²SCAN's change to the finer mesh in its energy", "charge": -3, "stable_for_fermi_levels_eV": null, "net_spin_μB": 1, "structure": "One As lies between the sites, with 3 As at 2.38 to 2.48 Å and 1 Ga at 3.06 Å. One As lies between the sites, with 4 As at 2.38 to 2.95 Å. A 4-fold site of Ga is empty, 4.17 Å from the As and 2.31 Å from the As. A 4-fold site of Ga is empty, 1.22 Å from the As and 1.79 Å from the As. The two empty sites are 4.01 Å apart. Those two atoms are 2.38 Å apart. Its largest moments, in μB, are 0.29 on As and 0.12 on As.", "energy_eV": {"HSE06": -2137.995}, "of_which_Kumagai_Oba_correction_eV": 0.679}], "search": {"charges_tried": [-4, -3, -2, -1, 0, 1, 2, 3, 4, 5, 6], "r2SCAN_relaxations_in_the_small_cell": 576, "r2SCAN_relaxations_in_the_main_cell": 56, "HSE06_relaxations": 31}, "host_crystal": {"lattice": "relaxed in r²SCAN", "primitive_cell_Å": ["2.8335 -2.8335 0.0000", "-2.8335 0.0000 -2.8333", "2.8335 2.8335 0.0000"], "atoms_Å": ["Ga 0.0000 0.0000 0.0000", "As 1.4167 -1.4167 -1.4167"], "static_permittivity_in_r2SCAN_xx_yy_zz": [13.6, 13.6, 13.6], "supercells": {"small": {"atoms": 64, "nearest_image_Å": 11.3}, "main": {"atoms": 216, "nearest_image_Å": 17.0, "matrix": [[3, 6, 3], [3, 0, 3], [3, 0, -3]], "k_point": [0.23, -0.23, -0.25]}, "large": {"atoms": 440, "nearest_image_Å": 23.7}}}, "notes_on_the_results": {"notes_with_values_in_HSE06_unless_they_name_another_method": ["As_Ga–As_Ga(0) has more of the host's atoms off their sites than at +4, so its further carriers may be held by the rearranged host as much as by the defect."]}, "run_times": ["search of many r²SCAN relaxations, four at a time, in the small cell, 13 runs (64 atoms): 1,071 to 5,772 s each on 16 vCPUs (AMD EPYC, Intel Xeon).", "r²SCAN relaxation, in the main cell: 72 s on 32 vCPUs (AMD EPYC).", "r²SCAN relaxation, in the main cell, 57 runs: 6 to 23 s each on one H100.", "HSE06 band edges, in the primitive cell (2 atoms): 15 s on 32 vCPUs (AMD EPYC).", "r²SCAN band edges, in the primitive cell, 2 runs (2 atoms): 6 to 25 s each on 32 vCPUs (AMD EPYC).", "HSE06 relaxation, in the main cell, 32 runs: 16 to 141 s each on one H100.", "r²SCAN single point, in the main cell on 2×2×2 k-points: 273 s on 32 vCPUs (AMD EPYC).", "r²SCAN single point, in the main cell on 2×2×2 k-points, 43 runs: 11 to 21 s each on one H100.", "r²SCAN single point, in the main cell, 18 runs: 5 to 8 s each on one H100.", "r²SCAN relaxation, in the large cell, 6 runs: 14 to 35 s each on one H100."]}